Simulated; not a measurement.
{"formula": "Ti5Co", "space_group": "Cmcm", "property": "electric field gradients and quadrupole couplings", "method": {"name": "r²SCAN", "program": "dft", "known_error": "In our tests on 74 crystals, 83 quadrupole couplings of various elements lay typically 10% from the measured ones, and within 25% four times in five, though small ones can be far off."}, "notes": ["The gradients are for atoms at rest. Vzz is the tensor's principal value of largest size. A coupling is the size of eQVzz/h, for the isotope's tabulated quadrupole moment Q (Stone, IAEA, INDC(NDS)-0833, 2021). A site's number counts its element's sites in the structure's order.", "The remaining notes are on the crystal's structure and ground state.", "r²SCAN puts the magnetic metals Cr, Fe and Co too low in energy beside many of their compounds, so one that has been made can seem unstable, most of all where that element is among its competing phases."], "caution": "Some of these results are doubtful; see the notes after them.", "structure": {"cell": {"a": 5.442, "b": 8.091, "c": 8.665}, "sites": [["Ti", "4a", 0, 0, 0], ["Ti", "8f", 0, 0.3434, 0.0617], ["Ti", "8g", 0.2374, 0.611, 0.25], ["Co", "4c", 0, 0.8582, 0.25]], "relaxed_in": "r²SCAN", "starting_structure": "a calculated one from the Open Quantum Materials Database"}, "values": {"sites": {"Ti1": {"Vzz_1e21_V_per_m2": 3.87, "asymmetry": 0.93, "isotope": "49Ti", "quadrupole_coupling_size_MHz": 23.1, "highest_NQR_line_MHz": 4.49}, "Ti2": {"Vzz_1e21_V_per_m2": 0.54, "asymmetry": 0.97, "isotope": "49Ti", "quadrupole_coupling_size_MHz": 3.25, "highest_NQR_line_MHz": 0.627}, "Ti3": {"Vzz_1e21_V_per_m2": 1.53, "asymmetry": 0.2, "isotope": "49Ti", "quadrupole_coupling_size_MHz": 9.13, "highest_NQR_line_MHz": 1.95}, "Co": {"Vzz_1e21_V_per_m2": -3.18, "asymmetry": 0.36, "Vzz_axis": "along c", "isotope": "59Co", "quadrupole_coupling_size_MHz": 32.3, "highest_NQR_line_MHz": 6.83}}}, "ground_state": {"method": "r²SCAN", "program": "dft", "energy_above_hull_meV_per_atom": 93, "magnetic_order": "none"}, "notes_on_the_results": {"notes": ["By Löwdin's projections, Co's d orbitals hold 7.93 electrons, and dxy + dx²−y² − (dxz + dyz)/2 − dz² is −0.02, with z along the axis of Vzz. These counts move charge from anions to cations, so they compare only between sites with like neighbours, and to about 0.03 electron. A positive imbalance makes Vzz more positive, but uneven p orbitals, which aren't counted, often outweigh it.", "At Ti1, Ti2 and Ti3, a coarser mesh of k-points may change the gradient by up to a quarter, or by 0.04 × 10²¹ V/m² where it is small.", "Where the asymmetry is near 1, Vzz's sign and axis say little."]}, "run_times": {"this_property": ["r²SCAN single point with electric field gradients, 2 runs (12 atoms): 15 s (500 k-points) and 24 s (960 k-points) on 16 vCPUs (AMD EPYC).", "r²SCAN single point (12 atoms, 500 k-points): 16 s on 16 vCPUs (AMD EPYC).", "Together these used 15 vCPU-minutes."]}}